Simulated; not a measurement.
{"formula": "CsHoS2", "space_group": "R-3m", "property": "effective masses", "method": {"name": "r²SCAN+rVV10 without spin–orbit coupling or phonons, as the bare bands' conductivity masses, averaged over each edge's carriers at 300 K", "program": "Our DFT code and BoltzTraP2 26.3.1", "known_error": "We have no test with 4f electrons in the core, and in our tests against HSE06 with spin–orbit coupling, r²SCAN's mean masses were 8% off for the electrons of 12 semiconductors and 13% off for the holes of nine, which were mostly too light."}, "notes": ["A carrier's mass is the harmonic mean over directions.", "The distance to the next band is the least at one k-point, among the states within 0.1 eV of the edge.", "Real 4f levels, which are left out, can lie within the gap, and then take the place of a band edge.", "Spin–orbit coupling splits a degenerate valence top, and can make the holes' density-of-states mass lighter.", "Coordinates of k are in the reciprocal axes of the conventional cell.", "The remaining notes are on the crystal's structure and ground state.", "Ho is calculated as trivalent, with its 4f electrons held in the core, so their moment and levels are left out. Its PAW file is pslibrary's, regenerated with an added f projector that was set by agreement with VASP.", "The gap in r²SCAN+rVV10 is usually too narrow, but the 4f levels that are left out, above all Pr's and Tb's, can really lie inside a wide gap, and make the real one narrower still."], "structure": {"cell": {"a": 4.032, "c": 24.042}, "sites": [["Cs", "3a", 0, 0, 0], ["Ho", "3b", 0, 0, 0.5], ["S", "6c", 0, 0, 0.2274]], "relaxed_in": "r²SCAN+rVV10", "starting_structure": "a calculated one from the Materials Project"}, "values": {"electron_mass_mₑ": 0.46, "electron_masses_by_direction_mₑ": {"in the ab plane": 0.43, "along c": 0.55}, "electron_density_of_states_mass_mₑ": 1.1, "effective_density_of_conduction_states_at_300_K_per_cm3": 3e+19, "conduction_bottom_at": "zone-boundary point k = (0, 0.5, 1)", "distance_to_the_next_conduction_band_eV": 2.04, "hole_mass_mₑ": 0.92, "hole_masses_by_direction_mₑ": {"in the ab plane": 0.65, "along c": 4.8}, "hole_density_of_states_mass_mₑ": 1.9, "effective_density_of_valence_states_at_300_K_per_cm3": 6.4e+19, "valence_top_at": "Γ", "distance_to_the_next_valence_band_eV": 0.0}, "ground_state": {"method": "r²SCAN+rVV10", "program": "our DFT code", "energy_above_hull_meV_per_atom": 0, "magnetic_order_without_4f_moments": "none"}, "notes_on_the_results": {"notes": ["Two bands meet at the valence top."]}, "run_times": {"this_property": ["Our DFT code, r²SCAN+rVV10 single point with band energies, 6 runs (4 atoms, 100 k-points): from 6 s (bands at 58 k-points) to 11 s (bands at 320 k-points) on 4 vCPUs (AMD EPYC), summing to 50 s.", "BoltzTraP2, band interpolation and Boltzmann transport (4 atoms, 4 bands, 599 irreducible k-points): 44 s on 4 vCPUs (AMD EPYC).", "Together these used 6.3 vCPU-minutes."]}}